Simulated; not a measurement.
{"formula": "SrAuZn2Sn", "space_group": "Imm2", "property": "electric field gradients and quadrupole couplings", "method": {"name": "r²SCAN", "program": "dft", "known_error": "These runs use's own PAW data, which differ from the ground state's."}, "notes": ["The gradients are for atoms at rest. Vzz is the tensor's principal value of largest size. A coupling is the size of eQVzz/h, for the isotope's tabulated quadrupole moment Q (Stone, IAEA, INDC(NDS)-0833, 2021). A site's number counts its element's sites in the structure's order.", "Spin–orbit coupling is left out, which can move the gradients at and beside Au and Sn. In our tests it moved some heavy elements' by next to nothing, and Bi's in Bi₂Se₃ by over half.", "The remaining notes are on the crystal's structure and ground state.", "r²SCAN puts grey tin, the reference for Sn, about 0.1 eV per atom too far below white tin, the metal (against the real difference in Mehl et al., arXiv:2010.07168). So a metal's formation energy can be about 0.1 eV too high for each Sn atom, as our fit to measured intermetallics also finds, with a wide scatter. That changes its energy above the hull only where elemental Sn is a competing phase."], "caution": "Some of these results are doubtful; see the notes after them.", "values": {"sites": {"Sr": {"Vzz_1e21_V_per_m2": 4.07, "asymmetry": 0.07, "isotope": "87Sr", "quadrupole_coupling_size_MHz": 30.0, "highest_NQR_line_MHz": 5.0}, "Au": {"Vzz_1e21_V_per_m2": 14.5, "asymmetry": 0.68, "Vzz_axis": "along a", "isotope": "197Au", "quadrupole_coupling_size_MHz": 192, "highest_NQR_line_MHz": 103}, "Zn1": {"Vzz_1e21_V_per_m2": -2.9, "asymmetry": 0.83, "isotope": "67Zn", "quadrupole_coupling_size_MHz": 8.55, "highest_NQR_line_MHz": 2.33}, "Zn2": {"Vzz_1e21_V_per_m2": -1.17, "asymmetry": 0.05, "isotope": "67Zn", "quadrupole_coupling_size_MHz": 3.44, "highest_NQR_line_MHz": 1.03}, "Sn": {"Vzz_1e21_V_per_m2": -7.91, "asymmetry": 0.89}}}, "structure": {"cell": {"a": 4.356, "b": 4.434, "c": 11.575}, "sites": [["Sr", "2a", 0, 0, 0], ["Au", "2a", 0, 0, 0.3932], ["Zn", "2a", 0, 0, 0.614], ["Zn", "2b", 0, 0.5, 0.7468], ["Sn", "2b", 0, 0.5, 0.2496]], "relaxed_in": "r²SCAN", "starting_structure": "a calculated one from the Alexandria database"}, "ground_state": {"method": "r²SCAN", "program": "dft", "energy_above_hull_meV_per_atom": 59, "magnetic_order": "none"}, "notes_on_the_results": {"notes": ["By Löwdin's projections in the DFT code, Au's d orbitals hold 9.69 electrons, and dxy + dx²−y² − (dxz + dyz)/2 − dz² is −0.02, with z along the axis of Vzz. These counts move charge from anions to cations, so they compare only between sites with like neighbours, and to about 0.03 electron. A positive imbalance makes Vzz more positive, but uneven p orbitals, which aren't counted, often outweigh it.", "The gradient at Au is less sure than the known error says. Those of linear gold(I) were 11 to 38% too small, and those of square-planar gold(III) up to 1.9 mm/s off, most of all where the measured one is near zero.", "At Sr, Zn1, Zn2 and Sn, a coarser mesh of k-points may change the gradient by up to a quarter, or by 0.04 × 10²¹ V/m² where it is small.", "Where the asymmetry is near 1, Vzz's sign and axis say little."]}, "run_times": {"this_property": ["r²SCAN single point with electric field gradients (5 atoms, 3,840 k-points): 2.4 min on 4 vCPUs (Intel Xeon).", "r²SCAN single point with electric field gradients on a coarser k-mesh as a check (5 atoms, 1,600 k-points): 19 s on 4 vCPUs (AMD EPYC).", "r²SCAN single point (5 atoms, 864 k-points): 66 s on 4 vCPUs (Intel Xeon).", "Together these used 15 vCPU-minutes."]}}